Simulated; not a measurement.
{"series": "Al(CH3CH(CH3)O)(C2H5)* → Al(C2H5)* + CH3CH(CH3)O*, on the clean faces of conductors", "what_changes": "the face", "about": "These values are gathered from the members' own records, and the series may have further members that aren't given here. A pair of members is compared in the methods that have both. The methods disagree on it if two put it in opposite orders, each by more than any stated margin, and it's otherwise too close to tell if one is within that margin. Signs are counted likewise. A percentage is null where the mean size is within the margin. Agreement between methods doesn't show that they're right.", "quantities": [{"quantity": "the reaction's energy, in eV", "methods_and_checks": ["Plane-wave PAW DFT. rev-vdW-DF2 made the structures and vibrations, from starts that learned potentials proposed, and r²SCAN+rVV10, optB88-vdW and RPBE are single points on those structures. optB88-vdW is close kin to rev-vdW-DF2, so their agreement shows little, and RPBE has no dispersion, so it binds large fragments too weakly. A star marks what is adsorbed. Each fragment is alone in its cell on a clean face, where a film that grows is crowded and rough. Energies are electronic, with no zero-point energy unless they say so. Against 9 binding energies of H, O and small molecules on Ru, Rh and Ir, derived from measurements, the mean absolute error was 0.33 eV (29% of the mean size) in rev-vdW-DF2, 0.49 (43%) in r²SCAN+rVV10, 0.33 (29%) in optB88-vdW and 0.29 (25%) in RPBE. In rev-vdW-DF2, all of them were too strong. RPBE's error is mostly that of NH₃ and two alkanes, which it binds too weakly or not at all. In rev-vdW-DF2, 7 differences between them of over 0.2 eV (0.61 on average) were 25% off, and 100% had the right sign. So rev-vdW-DF2 missed our pass mark (0.2 eV and 25%, with differences under 50% off and 85% right in sign). Trends between faces are barely tested. No measured case had a halogen, a precursor or a large ligand, or was on Mo or a compound. In all 26 whole reactions that were checked against tabulated enthalpies (of metal halides, carbonyls and RuO₄), all four methods put the way from the gaseous precursor to the film too far uphill, by a mean 1.6 to 1.9 eV a molecule (47% to 57% of the mean size). Their spread doesn't show this error, and how it's shared among the steps is unknown."], "members": [{"member": "Al₃Ti(110)", "rev-vdW-DF2": 0.39, "r²SCAN+rVV10": 0.4, "optB88-vdW": 0.43, "RPBE": 0.27}, {"member": "γ-TiAl(110)", "rev-vdW-DF2": 0.2, "r²SCAN+rVV10": 0.22, "optB88-vdW": 0.23, "RPBE": 0.15}], "agreement": {"margin": 0.05, "all methods but RPBE": {"on_each_member's_sign": {"agree": 2, "disagree": 0}, "on_each_pair's_order": {"agree": 1, "disagree": 0}}, "all methods": {"on_each_member's_sign": {"agree": 2, "disagree": 0}, "on_each_pair's_order": {"agree": 1, "disagree": 0}}, "r²SCAN+rVV10 against rev-vdW-DF2": {"on_each_member's_sign": {"agree": 2, "disagree": 0}, "on_each_pair's_order": {"agree": 1, "disagree": 0}, "mean_difference": 0.015, "mean_absolute_difference_as_percent_of_the_mean_size": 5.1, "mean_absolute_difference_in_changes_between_members_as_percent_of_their_mean_size": 5.3}, "optB88-vdW against rev-vdW-DF2": {"on_each_member's_sign": {"agree": 2, "disagree": 0}, "on_each_pair's_order": {"agree": 1, "disagree": 0}, "mean_difference": 0.035, "mean_absolute_difference_as_percent_of_the_mean_size": 11.9, "mean_absolute_difference_in_changes_between_members_as_percent_of_their_mean_size": 5.3}, "RPBE against rev-vdW-DF2": {"on_each_member's_sign": {"agree": 2, "disagree": 0}, "on_each_pair's_order": {"agree": 1, "disagree": 0}, "mean_difference": -0.085, "mean_absolute_difference_as_percent_of_the_mean_size": 28.8, "mean_absolute_difference_in_changes_between_members_as_percent_of_their_mean_size": 36.8}}}, {"quantity": "the barrier, as the rise from the reactants to the highest of them, the top and the products, in eV", "methods_and_checks": ["Plane-wave PAW DFT. rev-vdW-DF2 made the structures and vibrations, from starts that learned potentials proposed, and r²SCAN+rVV10, optB88-vdW and RPBE are single points on those structures. optB88-vdW is close kin to rev-vdW-DF2, so their agreement shows little, and RPBE has no dispersion, so it binds large fragments too weakly. A star marks what is adsorbed. Each fragment is alone in its cell on a clean face, where a film that grows is crowded and rough. Energies are electronic, with no zero-point energy unless they say so. Against 15 barriers of small molecules on Ru, Rh, Ir and NiAl, derived from measurements (three are those of functionals that match molecular beams, one of them RPBE), the mean absolute error was 0.41 eV (46% of the mean size) in rev-vdW-DF2, 0.50 (55%) in r²SCAN+rVV10, 0.35 (39%) in optB88-vdW and 0.16 (18%) in RPBE. On average rev-vdW-DF2 put the 7 from the gas 0.56 eV (77%) too low, the 5 splittings on the surface 0.29 eV (31%) too low and the 3 recombinations 0.28 eV (22%) too high. In rev-vdW-DF2, 29 differences between them of over 0.2 eV (0.87 on average) were 58% off, and 86% had the right sign. So rev-vdW-DF2 missed our pass mark (0.2 eV and 25%, with differences under 50% off and 85% right in sign). RPBE met it. Trends between faces are barely tested. No measured case had a halogen, a precursor or a large ligand, or was on Mo or a silicide. In all 26 whole reactions that were checked against tabulated enthalpies (of metal halides, carbonyls and RuO₄), all four methods put the way from the gaseous precursor to the film too far uphill, by a mean 1.6 to 1.9 eV a molecule (47% to 57% of the mean size). Their spread doesn't show this error, and how it's shared among the steps is unknown."], "members": [{"member": "Al₃Ti(110)", "note": "The Al–O distance is already 2.54 Å in the minimum before this saddle, which is past what counts as a bond. On a rigid slab the saddle has no imaginary mode, so its lowest one is left out of the rates.", "rev-vdW-DF2": 0.51, "r²SCAN+rVV10": 0.57, "optB88-vdW": 0.53, "RPBE": 0.57}, {"member": "γ-TiAl(110)", "rev-vdW-DF2": 0.52, "r²SCAN+rVV10": 0.64, "optB88-vdW": 0.54, "RPBE": 0.64}], "agreement": {"margin": 0.05, "all methods but RPBE": {"on_each_member's_sign": {"agree": 2, "disagree": 0}, "on_each_pair's_order": {"agree": 0, "disagree": 0, "too_close_to_tell": 1}}, "all methods": {"on_each_member's_sign": {"agree": 2, "disagree": 0}, "on_each_pair's_order": {"agree": 0, "disagree": 0, "too_close_to_tell": 1}}, "r²SCAN+rVV10 against rev-vdW-DF2": {"on_each_member's_sign": {"agree": 2, "disagree": 0}, "on_each_pair's_order": {"agree": 0, "disagree": 0, "too_close_to_tell": 1}, "mean_difference": 0.09, "mean_absolute_difference_as_percent_of_the_mean_size": 17.5, "mean_absolute_difference_in_changes_between_members_as_percent_of_their_mean_size": null}, "optB88-vdW against rev-vdW-DF2": {"on_each_member's_sign": {"agree": 2, "disagree": 0}, "on_each_pair's_order": {"agree": 0, "disagree": 0, "too_close_to_tell": 1}, "mean_difference": 0.02, "mean_absolute_difference_as_percent_of_the_mean_size": 3.9, "mean_absolute_difference_in_changes_between_members_as_percent_of_their_mean_size": null}, "RPBE against rev-vdW-DF2": {"on_each_member's_sign": {"agree": 2, "disagree": 0}, "on_each_pair's_order": {"agree": 0, "disagree": 0, "too_close_to_tell": 1}, "mean_difference": 0.09, "mean_absolute_difference_as_percent_of_the_mean_size": 17.5, "mean_absolute_difference_in_changes_between_members_as_percent_of_their_mean_size": null}}}]}